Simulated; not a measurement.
{"formula": "Mg9InSn2", "space_group": "P4/mmm", "property": "orbital make-up of the electronic states", "method": {"name": "r²SCAN, with Löwdin's projections of the states", "program": "our DFT code", "known_error": "In our tests on 61 crystals, our DFT code and VASP agreed within 0.05 eV on a centre and 1 point on a share nine times in ten, but another choice of orbitals often changes a share by 10 to 60% of itself, and typically moves a centre by 0.1 eV, or by 0.3 for an early metal's d and 0.7 for a metal's p."}, "notes": ["Our DFT code projects the states on free atoms' orbitals, made orthogonal by Löwdin's method, and our own script averages over energy, so counts and shares are approximate.", "A shell's centre is the mean energy of the middle 80% of its filled states, over all its element's atoms, and its marks are the means around their 10% and 90% points. Its count includes its share of the bonds, so a formally empty shell has one too.", "Energies are from the Fermi level, and states are counted down to −17 eV. A shell may have gaps between its marks, so its centre is a mean and needn't be a level. Weight in a distant band can pull a mark far out, and the centre too.", "Densities of states are of both spins, and are converged to about 5%, except beside narrow peaks and in dips. Those at the Fermi level are averaged over about 0.1 eV, so beside a steep edge they take in its tail.", "These states are calculated without spin–orbit coupling, which would split In 5p and Sn 5p."], "caution": "Some of these results are doubtful; see the notes after them.", "structure": {"cell": {"a": 4.458, "c": 13.364}, "sites": [["Mg", "1a", 0, 0, 0], ["Mg", "2e", 0, 0.5, 0.5], ["Mg", "2g", 0, 0, 0.3333], ["Mg", "4i", 0, 0.5, 0.166], ["In", "1c", 0.5, 0.5, 0], ["Sn", "2h", 0.5, 0.5, 0.3331]], "relaxed_in": "r²SCAN", "starting_structure": "a calculated one from the Alexandria database"}, "values": {"filled_shells": {"In 5s": {"electrons_per_atom": 1.7, "centre_eV": -5.61, "lower_mark_eV": -7.6, "upper_mark_eV": -2.0}, "In 5p": {"electrons_per_atom": 3.6, "centre_eV": -2.46, "lower_mark_eV": -5.2, "upper_mark_eV": -0.5}, "Sn 5s": {"electrons_per_atom": 1.8, "centre_eV": -7.51, "lower_mark_eV": -9.0, "upper_mark_eV": -3.2}, "Sn 5p": {"electrons_per_atom": 4.2, "centre_eV": -2.75, "lower_mark_eV": -5.1, "upper_mark_eV": -0.7}}, "states_at_the_fermi_level_per_eV_per_atom": 0.32, "mean_states_per_eV_per_atom_in_ranges_from_the_fermi_level": {"−1.5 to 0 eV": 0.36, "−0.3 to 0 eV": 0.35, "0 to 0.3 eV": 0.34, "0 to 1.5 eV": 0.35}, "shares_at_the_fermi_level_percent": {"Sn 5p": 19, "In 5p": 17, "Sn 5s": 1, "In 5s": 1, "the rest": 62}, "states_at_the_fermi_level_per_eV_per_atom_of_its_element": {"In 5s": 0.043, "In 5p": 0.66, "Sn 5s": 0.028, "Sn 5p": 0.37}}, "ground_state": {"method": "r²SCAN", "program": "our DFT code", "energy_above_hull_meV_per_atom": 38, "magnetic_order": "none"}, "notes_on_the_results": {"notes": ["Within 1.5 eV of the Fermi level the density of states, per eV and atom and averaged over about 0.1 eV, is highest (0.46) at the upper end of that range. Within 1.5 eV of the Fermi level it is lowest (0.24) at +0.90 eV.", "The rest of the states lies in shells that aren't named, such as most elements' outer s, or in no orbital, as between the atoms. At the Fermi level it is so large that the named shells are a poor description. Most metals' empty p shells aren't projected on, so their neighbours' counts and shares take in part of that weight."]}, "run_times": {"this_property": ["Our DFT code, r²SCAN single point with density of states (12 atoms, 192 k-points, 1,125-point k-mesh for the density of states): 15 s on 16 vCPUs (AMD EPYC)."]}}